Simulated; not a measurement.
{"formula": "KAgC2", "space_group": "P4/mmm", "property": "relaxed structure and formation energy", "method": {"name": "r²SCAN", "program": "dft", "known_error": "On alloys and other crystals with few anions or none in our tests, it missed measured formation enthalpies by 0.05 eV per atom and volumes by 1.5% on average. Its competing phases and elements may have used any of our builds. Put on one zero, their energies agreed within 0.13 meV per atom in nine of ten, but about one magnetic run in fifty ended in another state."}, "notes": ["A learned potential took the relaxation's first steps, and DFT finished it. No distortion of lower symmetry was looked for, except any that an order of spins or orbitals brings, so the crystal may be unstable against one.", "The hull is built from a list of measured and predicted phases of these elements, in the same method. Most of those were relaxed by a learned potential and then loosely by DFT, which in a few left the potential's cell as it was.", "In our tests the cohesive energies of 22 transition metals missed by 0.4 eV per atom on average, and a compound carries its elements' errors in proportion.", "The formation energy is relative to bcc K, fcc Ag and graphite.", "Our list of phases has no other structure of this formula, so none was compared.", "In an intermetallic compound, boride, carbide or silicide of a transition metal, the gap in r²SCAN can be too wide as well as too narrow."], "structure": {"cell": {"a": 4.25, "c": 5.297}, "sites": [["K", "1a", 0, 0, 0], ["Ag", "1d", 0.5, 0.5, 0.5], ["C", "2h", 0.5, 0.5, 0.117]], "relaxed_in": "r²SCAN", "before_relaxation": {"source": "a calculated one from the Materials Project", "space_group": "P4/mmm", "cell": {"a": 4.337, "c": 5.344}, "sites": [["K", "1a", 0, 0, 0], ["Ag", "1d", 0.5, 0.5, 0.5], ["C", "2h", 0.5, 0.5, 0.1169]]}}, "values": {"formation_energy_eV_per_atom": 0.316, "energy_above_hull_meV_per_atom": 346, "cohesive_energy_eV_per_atom": 4.42, "band_gap_eV": 2.53, "gap_is_direct": false, "least_direct_gap_eV": 2.76, "density_g_per_cm3": 2.97, "volume_Å3_per_atom": 23.92, "magnetic_order": "none", "dimensions_of_bonding": 3, "is_polar": false, "nearest_neighbours_Å": {"C–C": 1.24, "Ag–C": 2.03, "K–C": 3.07}, "neighbours": {"K": "8 C at 3.07 Å", "Ag": "2 C at 2.03 Å (180° apart)", "C": "1 C at 1.24 Å, 1 Ag at 2.03 Å (C–C–Ag 180°) and 4 K at 3.07 Å"}, "lowest_mixture_of_other_formulas": [{"formula": "KC8", "space_group": "Fddd", "share_of_atoms": 0.562, "formation_energy_eV_per_atom": -0.052, "structure_is_from": "the Materials Project"}, {"formula": "KAg5", "space_group": "P6/mmm", "share_of_atoms": 0.3, "formation_energy_eV_per_atom": -0.001, "structure_is_by_analogy": true}, {"formula": "K", "share_of_atoms": 0.138}], "energy_above_that_mixture_meV_per_atom": 346}, "notes_on_the_results": {"notes": ["The relaxed crystal is itself among the listed phases, one from the Materials Project, and the Materials Project or the COD lists a sample in its space group.", "No moments survive from a start with parallel spins.", "The band gap is indirect, from M to R. The least direct gap lies at R."]}, "run_times": {"relaxation_and_ground_state": ["r²SCAN single point, 2 runs (4 atoms): 6 s (360 k-points) and 10 s (96 k-points, spin-polarised) on 4 vCPUs (Intel Xeon).", "r²SCAN relaxation (4 atoms, 96 k-points, 4 steps): 6 s on 4 vCPUs (Intel Xeon).", "r²SCAN single point with band energies, 2 runs (4 atoms, 96 k-points): 5 s (bands at 21 k-points) and 7 s (bands at 77 k-points) on 4 vCPUs (Intel Xeon).", "Together these used 2.3 vCPU-minutes."]}}